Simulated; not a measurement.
{"formula": "LiBaGdO3", "space_group": "Cmcm", "property": "relaxed structure and formation energy", "method": {"name": "r²SCAN", "program": "dft", "known_error": "On oxides and halides in our tests, it missed measured formation enthalpies by 0.07 eV per atom and volumes by 1% on average. Its competing phases and elements may have used any of our builds. Put on one zero, their energies agreed within 0.13 meV per atom in nine of ten, but about one magnetic run in fifty ended in another state."}, "notes": ["A learned potential took the relaxation's first steps, and DFT finished it. No distortion of lower symmetry was looked for, except any that an order of spins or orbitals brings, so the crystal may be unstable against one.", "The hull is built from a list of measured and predicted phases of these elements, in the same method. Most of those were relaxed by a learned potential and then loosely by DFT, which in a few left the potential's cell as it was.", "A label such as O1 counts that element's sites, in the structure's order.", "The formation energy is relative to bcc Li, bcc Ba, ferromagnetic hcp Gd and O₂ molecules.", "Our list of phases has no other structure of this formula, so none was compared.", "Its gap is called direct or indirect in the zone of the magnetic cell, which is twice as large as the crystal's primitive cell and folds its bands.", "The gap in r²SCAN is typically 20 to 30% too narrow, by our tests.", "r²SCAN can choose the wrong magnetic order, or give one to a crystal that really has none."], "structure": {"cell": {"a": 3.531, "b": 11.575, "c": 8.844}, "sites": [["Li", "4c", 0, 0.4687, 0.25], ["Ba", "4c", 0, 0.7422, 0.25], ["Gd", "4a", 0, 0, 0], ["O", "4c", 0, 0.0587, 0.25], ["O", "8f", 0, 0.3795, 0.0708]], "relaxed_in": "r²SCAN", "before_relaxation": {"source": "a guess, made by putting other elements into another crystal's structure, and relaxing or resizing it with learned potentials", "space_group": "Cmcm", "cell": {"a": 3.528, "b": 11.62, "c": 8.815}, "sites": [["Li", "4c", 0, 0.4707, 0.25], ["Ba", "4c", 0, 0.7432, 0.25], ["Gd", "4a", 0, 0, 0], ["O", "4c", 0, 0.0594, 0.25], ["O", "8f", 0, 0.3799, 0.0705]]}}, "values": {"formation_energy_eV_per_atom": -2.987, "energy_above_hull_meV_per_atom": 0, "cohesive_energy_eV_per_atom": 5.68, "band_gap_eV": 3.38, "gap_is_direct": false, "least_direct_gap_eV": 3.5, "density_g_per_cm3": 6.42, "volume_Å3_per_atom": 15.06, "magnetic_order": "antiferromagnetic", "kind_of_order_is_decided_in_this_method": true, "net_moment_μB_per_formula_unit": 0.0, "dimensions_of_bonding": 3, "is_polar": false, "nearest_neighbours_Å": {"Li–O": 1.89, "Gd–O": 2.31, "Ba–O": 2.76}, "neighbours": {"Li": "4 O (2 at 1.89 and 2 at 2.05 Å) [LiO₄ tetrahedron, angles 106 to 119°]", "Ba": "8 O (2 at 2.76, 4 at 2.86 and 2 at 3.17 Å) and 3 Li (2 at 3.16 and 1 at 3.17 Å) [1 more O at 3.66 Å]", "Gd": "6 O (2 at 2.31 and 4 at 2.34 Å) [GdO₆ octahedron, angles 82 to 98°]", "O1": "2 Li at 2.05 Å (119° apart), 2 Gd at 2.31 Å and 2 Ba at 2.76 Å", "O2": "1 Li at 1.89 Å, 2 Gd at 2.34 Å and 3 Ba (2 at 2.86 and 1 at 3.17 Å)"}, "shortest_distances_of_other_pairs_Å": {"Li–Gd": 2.85, "Li–Li": 3.53, "Ba–Ba": 3.53, "Gd–Gd": 3.53, "Ba–Gd": 3.71}, "lowest_mixture_of_other_formulas": [{"formula": "BaGd2O4", "space_group": "Pnma", "share_of_atoms": 0.583, "formation_energy_eV_per_atom": -3.479, "structure_is_from": "the Materials Project"}, {"formula": "Li2O", "space_group": "Fm-3m", "share_of_atoms": 0.25, "formation_energy_eV_per_atom": -1.982, "structure_is_from": "the Materials Project"}, {"formula": "BaO", "space_group": "Fm-3m", "share_of_atoms": 0.167, "formation_energy_eV_per_atom": -2.759, "structure_is_from": "the Materials Project"}], "energy_above_that_mixture_meV_per_atom": -2}, "notes_on_the_results": {"notes": ["Through its 4 O, Li shares edges with 3 Ba and 4 Gd, and corners with 2 Li (Li–O–Li 119°) and 4 Ba. Through its 8 O, Ba shares faces with 2 Ba, edges with 3 Li, 4 Ba and 6 Gd, and corners with 4 Li and 4 Gd. Through its 6 O, Gd shares edges with 4 Li, 6 Ba and 2 Gd, and corners with 4 Ba and 2 Gd (Gd–O–Gd 146°).", "The relaxed crystal is itself among the listed phases, one built by analogy with a form of LiBaYO₃."]}, "run_times": {"relaxation_and_ground_state": ["The learned potential PET-OMat, first guess at the structure, which DFT may not use (12 atoms): 9 s on 4 vCPUs (AMD EPYC).", "r²SCAN single point, 12 runs (spin-polarised): from 9 s (12 atoms, 48 k-points, light settings) to 17 s (12 atoms, 144 k-points, light settings) on 4 vCPUs (AMD EPYC), summing to 2.4 min.", "r²SCAN single point, 3 runs (spin-polarised): from 14 s (12 atoms, 288 k-points) to 24 s (24 atoms, 144 k-points) on 16 vCPUs (AMD EPYC), summing to 58 s.", "r²SCAN relaxation (12 atoms, 81 k-points, spin-polarised, 5 steps): 14 s on 16 vCPUs (AMD EPYC).", "r²SCAN single point with band energies, 3 runs (24 atoms, 144 k-points, spin-polarised): from 22 s (bands at 10 k-points) to 42 s (bands at 87 k-points) on 16 vCPUs (AMD EPYC), summing to 94 s.", "Together these used 54 vCPU-minutes."]}}